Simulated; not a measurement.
{"formula": "MnVO4", "space_group": "Cmcm", "property": "altermagnetism and spin splitting", "method": {"name": "r²SCAN+U (U = 1.7 eV on Mn and 1 eV on V)", "program": "dft", "known_error": "Its classing of a given order agreed with a second analysis for all 137 antiferromagnets in our tests, so it is as sure as the calculated order and structure."}, "notes": ["The remaining notes are on the crystal's structure and ground state.", "In our tests on oxides, the gap in r²SCAN with a U missed measured ones by 0.5 eV on average, and was about as often too wide as too narrow.", "r²SCAN+U can choose the wrong magnetic order, or give one to a crystal that really has none."], "caution": "The crystal's structure or ground state is in some doubt; see the notes after the results.", "values": {"is_altermagnet": false, "largest_spin_moment_within_a_sphere_μB": 3.28, "best_other_order_less_best_altermagnet_meV_per_magnetic_atom": -27}, "structure": {"cell": {"a": 5.591, "b": 8.122, "c": 6.339}, "sites": [["Mn", "4a", 0, 0, 0], ["V", "4c", 0, 0.3521, 0.25], ["O", "8f", 0, 0.2286, 0.0365], ["O", "8g", 0.2425, 0.9739, 0.25]], "relaxed_in": "r²SCAN+U (U = 1.7 eV on Mn and 1 eV on V)", "starting_structure": "a calculated one from the Materials Project"}, "ground_state": {"method": "r²SCAN+U", "program": "dft", "energy_above_hull_meV_per_atom": 19, "magnetic_order": "antiferromagnetic"}, "notes_on_the_results": {"notes": ["In the calculated order, spins are parallel out to 3.17 Å, and opposed in all of the Mn–Mn pairs at 4.93 Å and in none at 5.59 Å. The real crystal's pattern can be another.", "It isn't an altermagnet, since a translation takes one spin's atoms to the other's, which makes the two spins' bands the same at every k-point. Of the orders that were searched, the best altermagnet lies 27 meV per Mn higher. That compares the best order of each sort on the structure and k-points of the search's rougher runs, and so leaves out what each gains by relaxing.", "The remaining notes are on the crystal's structure and ground state.", "Another structure of this formula, one from the Materials Project in space group Imma, lies 13 meV per atom below the crystal."]}}